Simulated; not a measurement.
{"formula": "Y2IrSi3", "space_group": "P6_3/mmc", "property": "electric field gradients and quadrupole couplings", "method": {"name": "r²SCAN", "program": "dft", "known_error": "These runs use's own PAW data, which differ from the ground state's."}, "notes": ["The gradients are for atoms at rest. Vzz is the tensor's principal value of largest size. A coupling is the size of eQVzz/h, for the isotope's tabulated quadrupole moment Q (Stone, IAEA, INDC(NDS)-0833, 2021). A site's number counts its element's sites in the structure's order.", "Spin–orbit coupling is left out, which can move the gradients at and beside Ir. In our tests it moved some heavy elements' by next to nothing, and Bi's in Bi₂Se₃ by over half."], "caution": "Some of these results are doubtful; see the notes after them.", "structure": {"cell": {"a": 8.138, "c": 7.995}, "sites": [["Y", "2b", 0, 0, 0.25], ["Y", "6h", 0.4917, 0.9834, 0.25], ["Ir", "4f", "1/3", "2/3", 0.5273], ["Si", "12k", 0.167, 0.334, 0.5013]], "relaxed_in": "r²SCAN", "starting_structure": "a guess, made by putting other elements into another crystal's structure, and relaxing or resizing it with learned potentials"}, "values": {"sites": {"Y1": {"Vzz_1e21_V_per_m2": 1.47, "asymmetry": 0.0}, "Y2": {"Vzz_1e21_V_per_m2": 7.28, "asymmetry": 0.38}, "Ir": {"Vzz_1e21_V_per_m2": 32.8, "asymmetry": 0.0, "Vzz_axis": "along c", "isotope": "191Ir", "quadrupole_coupling_size_MHz": 648, "highest_NQR_line_MHz": 324}, "Si": {"Vzz_1e21_V_per_m2": -2.21, "asymmetry": 0.32}}}, "ground_state": {"method": "r²SCAN", "program": "dft", "energy_above_hull_meV_per_atom": 0, "magnetic_order": "none"}, "notes_on_the_results": {"notes": ["By Löwdin's projections in the DFT code, Ir's d orbitals hold 8.19 electrons, and dxy + dx²−y² − (dxz + dyz)/2 − dz² is −0.10, with z along the axis of Vzz. These counts move charge from anions to cations, so they compare only between sites with like neighbours, and to about 0.03 electron. A positive imbalance makes Vzz more positive, but uneven p orbitals, which aren't counted, often outweigh it.", "The gradient at Ir is less sure than the known error says.", "At Y1, Y2 and Si, a coarser mesh of k-points may change the gradient by up to a quarter, or by 0.04 × 10²¹ V/m² where it is small."]}, "run_times": {"this_property": ["r²SCAN single point with electric field gradients (24 atoms, 8×8×8 k-mesh): 70 s on 4 vCPUs (Intel Xeon).", "r²SCAN single point with electric field gradients on a coarser k-mesh as a check (24 atoms, 252 k-points): 89 s on 4 vCPUs (Intel Xeon).", "r²SCAN single point (24 atoms, 252 k-points): 16 s on 16 vCPUs (AMD EPYC).", "Together these used 15 vCPU-minutes."]}}